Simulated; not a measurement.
{"formula": "NaAg3F6", "space_group": "Amm2", "property": "altermagnetism and spin splitting", "method": {"name": "r²SCAN", "program": "dft", "known_error": "Its classing of a given order agreed with a second analysis for all 137 antiferromagnets in our tests, so it is as sure as the calculated order and structure."}, "notes": ["These values belong to the calculated collinear order, which may well not be the real one, and another order would have others.", "The remaining notes are on the crystal's structure and ground state.", "r²SCAN can choose the wrong magnetic order, or give one to a crystal that really has none."], "caution": "The crystal's structure or ground state is in some doubt; see the notes after the results.", "values": {"is_altermagnet": false, "largest_spin_moment_within_a_sphere_μB": 0.45}, "structure": {"cell": {"a": 3.703, "b": 7.462, "c": 11.198}, "sites": [["Na", "2a", 0, 0, 0], ["Ag", "2a", 0, 0, 0.491], ["Ag", "4e", 0.5, 0.2403, 0.7435], ["F", "2b", 0.5, 0, 0.1563], ["F", "2b", 0.5, 0, 0.8579], ["F", "4d", 0, 0.2, 0.3661], ["F", "4d", 0, 0.2049, 0.6143]], "relaxed_in": "r²SCAN", "starting_structure": "a calculated one from the Alexandria database"}, "ground_state": {"method": "r²SCAN", "program": "dft", "energy_above_hull_meV_per_atom": 44, "magnetic_order": "antiferromagnetic"}, "notes_on_the_results": {"notes": ["In the calculated order, spins are parallel out to 3.83 Å, and opposed in all of the Ag1–Ag2 pairs at 3.86 Å and in none of the Ag2–Ag2 pairs at 3.88 Å. An element's sites are numbered as they come in the structure. The real crystal's pattern can be another.", "It isn't an altermagnet, since a translation takes one spin's atoms to the other's, which makes the two spins' bands the same at every k-point. None of the orders that were searched is one.", "The remaining notes are on the crystal's structure and ground state.", "The crystal's relaxation began in space group Cmmm with 10 atoms in the primitive cell, and didn't keep that symmetry.", "Without a U, the gap in r²SCAN of a compound with moments on an open d shell can be several times too narrow."]}}